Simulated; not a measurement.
{"property": "adsorption energy", "adsorbate": "SiH2(NEt2)2", "adsorbate_name": "bis(diethylamino)silane", "adsorbate_formula": "C8H22N2Si", "surface": "bare Mo(110)", "series": ["Adsorption of the disubstituted silanes, SiH2X2, on bare Mo(110), changing the group X", "Adsorption of SiH2(NEt2)2 on the close-packed faces of bare metals, changing the metal", "Adsorption of SiH2(NEt2)2 on the metals, nitrides and oxides that meet in selective deposition, changing the surface"], "definition": "The energy of the slab with one adsorbate, less those of the relaxed clean slab and the free adsorbate, so that a negative one means binding. It has no zero-point, thermal or spin–orbit term.", "method": "Plane-wave PAW DFT, with a dipole correction and Gaussian smearing of 0.2 eV, extrapolated to none. r²SCAN+rVV10 relaxed the slabs at a cutoff of 570 eV with a shifted 2×2 mesh, and their energies are single points with a shifted 3×3 mesh. rev-vdW-DF2 and vdW-DF2 each relaxed the lowest structure and its references again, with no search of its own (so a looser form may be lower in it) and with the slab scaled to its own lattice, at 510 eV (570 for vdW-DF2). The free adsorbate is in a box, at Γ with 0.01 eV of smearing, relaxed from a conformer that the learned potential OrbMol chose. The DFT code's cutoffs are the middle of a smooth edge, and its single points have its search for lower electronic states. The slab's runs have no spin.", "slab": "The slab was cut from the bulk crystal, with 4 atomic layers. The lowest 2 are held at the bulk's places. Its pattern was then repeated in a wider cell. Its cell has 88 Mo, and one adsorbate on one side, which is 0.65 per nm².", "search": "The learned potential PET-MAD with D3 and another learned potential proposed poses from 240 starts and 48 further moves. DFT took a few steps in 12 trials, and went on to relax 6. The search was for the whole molecule, and didn't look for its reactions, whose products may lie much lower. Starts were put in contact, so a barrier may lie between the gas and a structure here.", "known_errors": "Against 16 measured energies of NH₃ and small organic molecules on Cu, Ag, Au and Pt, r²SCAN+rVV10 failed our check. It missed them by 0.22 eV on average (31% of their mean), always binding too strongly, and changes between like cases by 0.22 eV (42%). The other methods' errors in the energies were 11% in rev-vdW-DF2, 34% in vdW-DF2 and 55% in RPBE (4 cases). None of those adsorbates had Si. Against the RPA on its own structures, on Cu, Ru, Mo and TiN, r²SCAN+rVV10 bound molecules more strongly by 0.42 eV on average (44%, in 38 cases), and atoms and radicals by 0.45 eV (12%, in 17). rev-vdW-DF2 did so by 21% and 13%. In 70 random cases, two searches that were at least as thorough as this one differed by over 0.05 eV in five (by up to 1.2 eV, or about 50%), and in a sixth only one of them found a minimum with the molecule whole. So a lower structure is missed in a few per cent or more. In 25 cases, 1.3 to 2 times the area moved the energy by 0.02 eV on average (1%), and 0.19 at most. On ten metallic faces two more held layers moved CO's and O's energies by 0.06 eV on average (2%), and by 0.13 at most.", "adsorption_energy_eV": {"r²SCAN+rVV10": -3.75, "rev-vdW-DF2": -3.34, "vdW-DF2": -1.9}, "agreement": "The 3 functionals agree on the sign. They span 1.85 eV, or 49% of r²SCAN+rVV10's value.", "lower_product_from_another_start": {"about": "So in r²SCAN+rVV10 the whole adsorbate is at best metastable. The barrier to this wasn't calculated and may be high, and other products may lie lower.", "binding": "It is split into C8H21N2Si (bonded to the surface's Mo) and H (bonded to the surface's Mo). Within the adsorbate 1 C–H bond opened.", "energy_from_the_same_zero_eV": {"r²SCAN+rVV10": -4.1, "rev-vdW-DF2": -3.59, "vdW-DF2": -1.62}}, "log10_of_the_desorption_rate_per_s": {"about": "Only an estimate, which takes the binding energy for the barrier. Its prefactor of 1e16 per second is assumed, and could be off by two or three powers of ten. Each 0.1 eV of error in the energy is about another, and r²SCAN+rVV10 mostly binds too strongly, so the true rate is probably higher, and may lie outside the range. A reaction may come first.", "150 °C": {"r²SCAN+rVV10": -29, "range_over_the_functionals": [-29, -7]}, "300 °C": {"r²SCAN+rVV10": -17, "range_over_the_functionals": [-17, -1]}}, "in_r²SCAN+rVV10": {"geometry": {"about": "A bond here is a distance within 0.4 Å of the sum of two covalent radii, or 0.3 Å with H.", "binding": "Its Si is bonded to 4 Mo of the surface; 2 of its H are each bonded to 1 Mo of the surface; 2 of its N are each bonded to 1 Mo of the surface.", "bonds_to_the_surface": {"adsorbate Si (which had bonds to 2 H and 2 N) to surface Mo": {"ang": [2.49, 2.51, 2.88, 2.89], "bond_index_ICOBI": [0.39, 0.37, 0.13, 0.12]}, "adsorbate H (which had bonds to 1 Si) to surface Mo": {"ang": [1.82, 1.83], "bond_index_ICOBI": [0.29, 0.29]}, "adsorbate N (which had bonds to 2 C and 1 Si) to surface Mo": {"ang": [2.57, 2.57], "bond_index_ICOBI": [0.24, 0.24]}}, "height_of_its_lowest_Si_over_the_outermost_Mo_ang": 1.88, "its_most_changed_bonds_free_and_adsorbed_ang": {"Si–H": [[1.489, 1.677], [1.491, 1.67]], "Si–N": [[1.711, 1.813], [1.713, 1.81]], "C–N": [[1.455, 1.486], [1.457, 1.488], [1.455, 1.483], [1.458, 1.484]]}, "largest_move_in_the_slab_but_for_H_ang": {"Mo": 0.15}, "shortest_distance_to_its_periodic_images_ang": 5.38}, "parts_of_the_energy_eV": {"straining_the_slab": 0.29, "straining_the_adsorbate": 1.97, "between_its_periodic_images_without_the_slab": 0.0, "joining_the_two_in_those_shapes": -6.01}, "rVV10's_term_within_the_whole_eV": -1.04, "bader_charges_e": {"net_on_the_adsorbate's_atoms": -0.61, "at_its_closest_bonds_before_and_after": {"adsorbate H (which had bonds to 1 Si)": [-0.72, -0.6], "adsorbate Si (which had bonds to 2 H and 2 N)": [3.02, 2.11], "adsorbate N (which had bonds to 2 C and 1 Si)": [-1.55, -1.45], "surface Mo": [-0.06, 0.12]}}, "dipole_of_the_free_adsorbate_debye": 1.08, "work_function_clean_and_covered_eV": [4.75, 3.59], "d_band_centre_of_the_clean_site_from_the_fermi_level_eV": {"Mo": -0.2}, "other_relaxed_structures": [{"binding": "Its Si is bonded to 2 Mo of the surface; 2 of its H are each bonded to 1 Mo of the surface; 1 of its N is bonded to 1 Mo of the surface.", "closest_bonds": ["adsorbate Si (which had bonds to 2 H and 2 N) to surface Mo, 2.52 Å", "adsorbate Si (which had bonds to 2 H and 2 N) to surface Mo, 2.56 Å"], "energy_from_the_same_zero_eV": -3.74}], "structure": {"about": "In Å, from the slab's nearest atom, with z along the outward normal.", "cell_ang": [[12.963, 0.0, 0.0], [-6.1, 11.862, 0.0], [0.0, 0.0, 31.0]], "adsorbate": ["Si 1.17 -1.12 1.92", "H 2.38 -2.28 1.83", "H -0.02 0.04 1.82", "C 0.66 -3.39 4.84", "C 0.49 -3.52 3.34", "N 0.00 -2.29 2.66", "C -1.22 -1.77 3.32", "C -2.34 -2.78 3.46", "H 1.21 -2.48 5.11", "H -0.29 -3.36 5.37", "H 1.23 -4.24 5.22", "H 1.45 -3.78 2.87", "H -0.19 -4.34 3.11", "H -0.96 -1.38 4.32", "H -1.57 -0.92 2.74", "H -2.12 -3.57 4.17", "H -2.54 -3.28 2.49", "H -3.26 -2.28 3.77", "C 3.59 -0.81 4.66", "C 3.61 -0.35 3.22", "N 2.31 0.08 2.65", "C 1.72 1.21 3.42", "C 2.67 2.38 3.64", "H 3.00 -1.72 4.78", "H 3.20 -0.05 5.34", "H 4.61 -1.04 4.98", "H 4.32 0.48 3.09", "H 3.99 -1.16 2.59", "H 0.85 1.56 2.86", "H 1.36 0.85 4.38", "H 3.47 2.15 4.35", "H 3.14 2.68 2.70", "H 2.11 3.23 4.02"], "nearest_atoms_of_the_slab": ["Mo 0.00 0.00 0.00", "Mo 2.32 -2.21 0.00", "Mo -3.05 -3.26 0.04", "Mo 2.73 0.57 0.17", "Mo -0.41 -2.77 0.16", "Mo 3.06 3.22 0.04", "Mo 5.00 -1.63 0.02", "Mo -2.69 -0.56 0.02", "Mo 0.40 2.71 0.02", "Mo 1.91 -4.91 0.03", "Mo 5.36 1.06 0.03", "Mo -0.74 -5.43 0.03", "Mo 4.60 -4.35 0.00", "Mo -2.28 2.15 0.00", "Mo -3.42 -5.96 0.03", "Mo 5.73 3.75 0.03"]}}, "as_the_other_functionals_relaxed_it": {"rev-vdW-DF2": {"lattice_longer_by_percent": 0.1, "bond_from_its_Si_to_Mo_ang": 2.49}, "vdW-DF2": {"lattice_longer_by_percent": 2.7, "binding": "Its Si is bonded to 2 Mo of the surface; 2 of its H are each bonded to 1 Mo of the surface; 1 of its N is bonded to 1 Mo of the surface.", "bond_from_its_Si_to_Mo_ang": 2.62}}, "orbital_levels_from_the_vacuum_eV": {"about": "An empty level within 1.2 eV of the vacuum is left out.", "r²SCAN+rVV10": {"free_adsorbate": {"highest_filled": -4.99}}}, "runs_below": "They are those on the slab with its adsorbate, and any that ran out of memory. The references' had like inputs, and are left out with their warnings. The first steps were stopped after six on purpose, which the DFT code can call a failure.", "run_times": ["relaxations with a learned potential, and not DFT (121 atoms): 51 s on one shared H100.", "search for poses with the learned potential PET-MAD-S 1.6.0 and D3 (121 atoms): 2,340 s on 16 vCPUs (AMD EPYC).", "run in the DFT code that needed more memory, 11 runs: 95 to 946 s each on 8 vCPUs (AMD EPYC, Intel Xeon).", "r²SCAN+rVV10 first steps from several poses in the DFT code, 4 runs (121 atoms): 716 to 1,576 s each on 16 vCPUs (AMD EPYC).", "r²SCAN+rVV10 relaxation, 5 runs (121 atoms): 239 to 1,625 s each on 16 vCPUs (AMD EPYC).", "r²SCAN+rVV10 relaxation (121 atoms): 228 s on 8 vCPUs (Intel Xeon).", "r²SCAN+rVV10 single point, 4 runs (121 atoms): 561 to 716 s each on 16 vCPUs (AMD EPYC).", "rev-vdW-DF2 relaxation, 2 runs (121 atoms): 932 to 1,055 s each on 8 vCPUs (AMD EPYC, Intel Xeon).", "rev-vdW-DF2 single point, 2 runs (121 atoms): 86 to 164 s each on 16 vCPUs (AMD EPYC).", "vdW-DF2 relaxation, 2 runs (121 atoms): 859 to 1,207 s each on 16 vCPUs (AMD EPYC).", "vdW-DF2 single point, 2 runs (121 atoms): 134 to 172 s each on 16 vCPUs (AMD EPYC)."]}